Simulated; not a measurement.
{"material": "amorphous SiO₂/largely crystalline HfO₂ with an oxide layer of 50% Mo and 50% Ti", "family": "dipole layers between amorphous silica and largely crystalline hafnia", "design": {"dopant": "Mo", "codopant": "Ti", "share": 50}, "added_cations_1e14_per_cm2": {"Mo": 3.63, "Ti": 3.63}, "method": "Learned potentials made this structure. NEP89 quenched the two films, and PET-MAD relaxed them, and then, with every mass set to 25 u, melted the middle of the stack at 5000 K, held it at 3200 K for 4.5 ps, cooled it to 1400 K in 9 ps and then to 100 K, and relaxed it. r²SCAN at 500 eV (PAW, Γ point, dipole correction) then relaxed it for up to 12 steps, towards 0.12 eV/Å. Atoms tagged 0 stayed where the potentials put them, and those tagged 2 moved as one body. The undoped stacks' and crystalline oxides' values were calculated beforehand in the DFT code, with the same PAW files. A threshold shift is the vacuum step of a blank, which is the same stack with a layer of HfO₂, less this stack's.", "check_against_measurements": "This method missed its check: for six elements, differences between mean shifts were 0.32 V off, where 0.25 was allowed and predicting no change gives 0.44. That supports a large change's direction, and not its size. The other quantities are unchecked. No measured shift was compared for Mo. Measured with Ti alone, in other stacks: about +0.25 V for 1 nm of its oxide (Maeng et al., Applied Physics Letters 96, 082905, 2010).", "limits": "There is no silicon channel, gate metal or fixed charge, and the layer was put at the interface by hand. The potentials have no explicit long-range electrostatics. PET-MAD's energies favour large dipoles more than r²SCAN's do, so it probably exaggerates differences between layers. The slab's free faces can set its gap. The melt's height is fixed by an assumed volume for each oxide, which the added thickness mostly repeats.", "note": "This is one small glass. Its step scatters from glass to glass by 0.6 to 1.2 V, depending on the layer, so only the mean of many is a prediction. A state's shares are as the DFT code divides it among the atoms, and another division would give other shares.", "zero_of_the_shifts": "The blank only adds HfO₂ to HfO₂, which should shift nothing, yet its vacuum step lies 0.26 ± 0.05 V from that of the stack with no layer, for an unknown cause. So the zero of these shifts is unsure by about that much, and those from the blank were mostly more negative than the measured ones.", "threshold_shift_of_all_cells_V": {"mean": -0.268, "standard_error": 0.067, "cells": 127, "mean_from_the_stack_with_no_layer": -0.002}, "r2SCAN": {"vacuum_step_hafnia_less_silica_eV": -1.064, "slab_gap_eV": 2.34, "highest_filled_state_shares": {"Si": 0.0, "O": 0.95, "Hf": 0.04, "Ti": 0.0, "Mo": 0.0}, "lowest_empty_state_shares": {"Si": 0.0, "O": 0.36, "Hf": 0.04, "Ti": 0.1, "Mo": 0.5}, "threshold_shift_V": -0.958, "largest_force_left_eV_per_angstrom": 1.019, "dopants": {"Mo": {"effective_coordination_number": 4.13, "oxygen_bond_angstrom": 1.799, "share_of_its_oxygens_on_Si": 0.17, "share_of_its_oxygens_on_Hf": 0.5}, "Ti": {"effective_coordination_number": 4.29, "oxygen_bond_angstrom": 1.853, "share_of_its_oxygens_on_Si": 0.4, "share_of_its_oxygens_on_Hf": 0.27}}, "Si_O_Si_bridges": 41, "oxygens_on_one_Si": 14, "O_O_bonds": 0}, "structure_from_the_learned_potentials": {"cell_angstrom": [10.5, 10.5, 30.0], "elements": "Si O Si O Si O Si Si O O O Si O Si O O O Si O O O O Si O Si O O O O Si O O O O O O Si Si Si Si Si O O O O O Si O O O O O O O O O Si O O O Si Si O O O Si O Si O O Si Si O O Hf Hf O O Hf O Hf O O O O Hf Hf O Hf O Hf O O Hf O O O O O Hf O Hf O O O O Hf O O O O Hf O O Hf O O Hf Hf O O Hf O Hf Hf O Hf O O O Hf O O O Hf O O O O O O Hf Hf O O O Ti Ti Mo Ti O O O O O Mo O Mo O O O O O Ti O O O Mo O O O O", "tags": "0101000011111101111111011001100100101110100001111000001000010100110100101212211221211221122211122111212111112212111122111222121212212212221212221111111111111111111111111111", "positions_angstrom": [[3.743, 9.258, 7.33], [4.694, 3.634, 10.897], [0.996, 9.025, 6.488], [2.426, 2.245, 10.269], [5.669, 6.847, 7.496], [3.729, 0.395, 7.543], [1.188, 6.043, 6.169], [9.689, 3.949, 5.937], [8.951, 9.324, 12.898], [0.543, 9.878, 14.304], [7.76, 1.152, 13.076], [8.588, 0.272, 9.008], [1.187, 7.499, 10.189], [3.049, 5.524, 12.953], [6.398, 7.084, 8.921], [8.37, 5.697, 16.558], [2.201, 4.379, 13.679], [9.641, 9.042, 14.352], [0.386, 4.882, 10.018], [8.689, 0.296, 10.616], [5.897, 7.912, 12.528], [4.24, 0.897, 10.86], [3.985, 4.706, 6.29], [6.65, 3.546, 12.619], [2.589, 0.818, 11.128], [5.349, 4.508, 5.364], [6.988, 3.467, 7.198], [6.376, 5.695, 11.202], [2.209, 0.904, 12.722], [10.188, 5.199, 8.603], [9.614, 4.097, 7.565], [10.238, 1.109, 12.481], [8.946, 6.193, 8.887], [3.477, 3.138, 6.528], [2.559, 5.641, 11.408], [4.702, 2.614, 8.61], [3.897, 4.832, 17.811], [7.086, 6.947, 11.948], [4.085, 2.386, 10.112], [4.295, 1.884, 7.226], [5.587, 4.483, 11.911], [2.595, 9.152, 6.18], [4.532, 5.652, 7.54], [8.241, 4.316, 5.232], [0.747, 9.041, 8.099], [3.267, 6.055, 18.623], [1.074, 6.052, 10.93], [8.375, 9.1, 8.669], [7.986, 6.442, 13.184], [8.18, 1.117, 6.194], [0.695, 7.567, 5.822], [9.844, 1.242, 8.203], [0.072, 10.287, 6.0], [0.232, 5.026, 5.351], [1.824, 10.054, 10.429], [2.716, 5.594, 5.765], [6.854, 4.629, 6.046], [5.634, 1.477, 6.413], [7.288, 1.22, 8.604], [4.621, 5.158, 13.026], [9.772, 1.103, 6.552], [8.85, 0.322, 12.221], [5.046, 8.304, 6.993], [3.22, 8.6, 8.723], [7.988, 7.706, 10.844], [7.98, 7.535, 9.236], [6.85, 6.189, 6.556], [1.737, 8.793, 9.389], [0.929, 5.877, 7.78], [10.278, 2.436, 5.753], [0.842, 0.85, 13.632], [7.044, 1.832, 7.108], [0.392, 3.087, 20.098], [3.08, 3.071, 22.755], [9.756, 2.083, 17.099], [1.831, 6.563, 24.342], [5.934, 4.818, 24.766], [1.576, 5.765, 20.685], [3.568, 10.22, 20.397], [0.685, 4.814, 24.768], [1.832, 3.066, 24.342], [9.764, 8.143, 17.27], [8.329, 3.065, 22.756], [0.314, 0.79, 18.344], [5.67, 6.646, 19.765], [9.743, 8.313, 23.238], [7.081, 3.066, 24.342], [4.086, 8.759, 18.648], [1.758, 2.276, 19.067], [0.687, 8.314, 24.762], [4.494, 8.318, 23.237], [5.608, 10.067, 22.952], [4.485, 4.701, 21.099], [1.853, 3.578, 15.433], [0.291, 5.237, 15.4], [0.686, 1.316, 24.765], [8.328, 6.569, 22.755], [9.46, 1.058, 21.083], [6.997, 8.37, 20.786], [7.531, 6.366, 20.858], [3.128, 4.819, 24.714], [8.924, 3.086, 20.528], [0.357, 6.562, 22.952], [4.209, 9.701, 13.908], [5.732, 10.189, 19.826], [3.308, 0.759, 18.488], [7.62, 10.415, 20.789], [8.738, 9.764, 19.24], [0.359, 3.066, 22.951], [3.078, 10.065, 22.754], [4.125, 8.318, 21.084], [9.744, 4.814, 23.239], [8.116, 0.761, 17.384], [9.355, 5.054, 21.124], [0.163, 9.993, 20.0], [8.36, 2.632, 15.794], [8.378, 1.319, 24.713], [1.83, 10.064, 24.339], [7.318, 4.764, 18.132], [4.384, 1.461, 21.046], [3.157, 1.896, 15.85], [9.744, 1.316, 23.238], [5.936, 1.316, 24.767], [7.08, 6.567, 24.341], [5.345, 3.016, 20.127], [3.128, 8.316, 24.712], [3.43, 6.35, 20.558], [3.128, 1.318, 24.707], [9.714, 8.207, 21.126], [8.375, 4.817, 24.71], [4.494, 4.817, 23.238], [1.777, 0.637, 20.483], [8.379, 8.316, 24.714], [8.328, 10.067, 22.756], [0.111, 6.728, 19.968], [5.608, 3.066, 22.953], [3.079, 6.566, 22.755], [5.937, 8.319, 24.764], [7.002, 4.4, 20.177], [0.355, 10.065, 22.952], [1.261, 8.396, 19.62], [4.496, 1.316, 23.236], [7.082, 10.066, 24.343], [5.607, 6.568, 22.95], [8.832, 3.317, 18.437], [8.424, 6.346, 19.12], [7.596, 2.763, 13.907], [8.334, 9.437, 17.318], [5.698, 8.387, 19.205], [6.666, 1.874, 16.596], [2.834, 9.591, 16.218], [0.366, 5.926, 17.983], [0.138, 6.155, 12.244], [5.287, 7.677, 15.36], [3.198, 4.611, 16.398], [3.701, 0.447, 16.702], [6.087, 2.572, 15.072], [4.603, 8.059, 13.866], [6.791, 8.461, 17.764], [7.077, 1.858, 20.548], [3.02, 7.04, 13.601], [3.642, 3.456, 18.818], [9.063, 4.0, 13.632], [9.584, 5.676, 13.605], [0.68, 1.924, 14.858], [9.928, 7.458, 14.748], [5.507, 0.324, 16.583], [9.974, 6.446, 16.566], [6.221, 2.829, 18.118], [8.631, 9.586, 15.506], [1.007, 3.086, 17.319], [5.486, 5.164, 17.604]]}, "structure_after_r2SCAN": {"cell_angstrom": [10.5, 10.5, 30.0], "elements": "Si O Si O Si O Si Si O O O Si O Si O O O Si O O O O Si O Si O O O O Si O O O O O O Si Si Si Si Si O O O O O Si O O O O O O O O O Si O O O Si Si O O O Si O Si O O Si Si O O Hf Hf O O Hf O Hf O O O O Hf Hf O Hf O Hf O O Hf O O O O O Hf O Hf O O O O Hf O O O O Hf O O Hf O O Hf Hf O O Hf O Hf Hf O Hf O O O Hf O O O Hf O O O O O O Hf Hf O O O Ti Ti Mo Ti O O O O O Mo O Mo O O O O O Ti O O O Mo O O O O", "tags": "0101000011111101111111011001100100101110100001111000001000010100110100101212211221211221122211122111212111112212111122111222121212212212221212221111111111111111111111111111", "positions_angstrom": [[3.743, 9.258, 7.33], [4.95, 3.499, 10.933], [0.996, 9.025, 6.488], [2.562, 2.247, 10.405], [5.669, 6.847, 7.496], [3.729, 0.395, 7.543], [1.188, 6.043, 6.169], [9.689, 3.949, 5.937], [9.281, 9.268, 12.706], [0.644, 9.905, 14.35], [8.156, 1.121, 13.17], [8.598, 0.28, 8.992], [1.243, 7.478, 10.178], [3.265, 5.473, 12.821], [6.398, 7.084, 8.921], [8.963, 5.714, 16.363], [2.578, 4.201, 13.507], [9.864, 8.894, 14.182], [0.449, 4.862, 9.982], [8.766, 0.359, 10.59], [6.099, 7.782, 12.562], [4.361, 0.796, 10.78], [3.985, 4.706, 6.29], [6.82, 3.471, 12.734], [2.728, 0.753, 11.137], [5.349, 4.508, 5.364], [6.988, 3.467, 7.198], [6.722, 5.551, 11.194], [2.472, 0.755, 12.768], [10.188, 5.199, 8.603], [9.614, 4.097, 7.565], [10.554, 1.053, 12.333], [8.946, 6.193, 8.887], [3.477, 3.138, 6.528], [2.751, 5.623, 11.279], [4.702, 2.614, 8.61], [4.526, 4.604, 17.624], [7.316, 6.86, 11.961], [4.209, 2.333, 10.138], [4.295, 1.884, 7.226], [5.843, 4.4, 11.9], [2.595, 9.152, 6.18], [4.532, 5.652, 7.54], [8.241, 4.316, 5.232], [0.747, 9.041, 8.099], [3.9, 5.845, 18.405], [1.231, 5.997, 10.858], [8.366, 9.114, 8.658], [8.269, 6.406, 13.176], [8.18, 1.117, 6.194], [0.695, 7.567, 5.822], [9.844, 1.242, 8.203], [0.072, 10.287, 6.0], [0.232, 5.026, 5.351], [1.876, 10.05, 10.427], [2.716, 5.594, 5.765], [6.854, 4.629, 6.046], [5.634, 1.477, 6.413], [7.288, 1.22, 8.604], [4.865, 5.224, 12.89], [9.772, 1.103, 6.552], [9.125, 0.306, 12.161], [5.046, 8.304, 6.993], [3.22, 8.6, 8.723], [8.072, 7.71, 10.823], [7.989, 7.542, 9.222], [6.85, 6.189, 6.556], [1.749, 8.792, 9.385], [0.929, 5.877, 7.78], [10.278, 2.436, 5.753], [1.045, 0.799, 13.59], [7.044, 1.832, 7.108], [1.042, 2.963, 19.983], [3.649, 2.931, 22.565], [10.285, 2.02, 16.818], [2.401, 6.423, 24.152], [6.504, 4.678, 24.575], [2.154, 5.711, 20.455], [4.137, 10.071, 20.204], [1.254, 4.674, 24.578], [2.401, 2.926, 24.152], [10.321, 8.174, 17.009], [8.899, 2.925, 22.566], [0.825, 0.768, 18.077], [6.235, 6.468, 19.588], [10.312, 8.173, 23.047], [7.651, 2.926, 24.152], [4.619, 8.58, 18.514], [2.305, 2.164, 18.861], [1.256, 8.174, 24.572], [5.063, 8.178, 23.047], [6.178, 9.927, 22.762], [5.065, 4.561, 20.914], [2.437, 3.39, 15.306], [0.797, 5.174, 15.193], [1.256, 1.176, 24.574], [8.898, 6.429, 22.565], [10.049, 0.885, 20.883], [7.573, 8.192, 20.581], [8.111, 6.144, 20.609], [3.697, 4.679, 24.524], [9.537, 2.921, 20.387], [0.927, 6.422, 22.762], [4.633, 9.551, 14.233], [6.288, 10.027, 19.658], [3.858, 0.595, 18.23], [8.168, 10.25, 20.617], [9.193, 9.771, 18.949], [0.929, 2.926, 22.761], [3.647, 9.925, 22.564], [4.699, 8.173, 20.908], [10.314, 4.674, 23.048], [8.766, 0.602, 16.768], [9.938, 4.901, 20.951], [0.674, 9.885, 19.668], [8.554, 3.006, 16.06], [8.948, 1.179, 24.523], [2.4, 9.924, 24.149], [8.011, 4.396, 17.754], [4.923, 1.309, 20.861], [3.462, 1.543, 15.613], [10.314, 1.176, 23.048], [6.505, 1.176, 24.577], [7.649, 6.427, 24.15], [5.952, 2.857, 20.007], [3.698, 8.176, 24.522], [4.024, 6.204, 20.345], [3.697, 1.178, 24.517], [10.288, 8.14, 20.898], [8.945, 4.677, 24.52], [5.063, 4.677, 23.048], [2.32, 0.444, 20.203], [8.948, 8.176, 24.524], [8.897, 9.927, 22.566], [0.651, 6.621, 19.75], [6.177, 2.926, 22.763], [3.648, 6.426, 22.565], [6.506, 8.179, 24.574], [7.62, 4.202, 19.912], [0.925, 9.925, 22.762], [1.712, 8.28, 19.238], [5.065, 1.176, 23.046], [7.651, 9.926, 24.153], [6.177, 6.428, 22.76], [9.473, 3.047, 18.379], [9.061, 6.153, 18.913], [7.861, 2.743, 13.967], [8.802, 9.217, 17.067], [6.247, 8.207, 19.06], [7.092, 1.55, 16.565], [3.107, 9.25, 16.306], [0.995, 5.905, 17.758], [0.388, 6.032, 12.228], [5.501, 7.176, 15.314], [3.858, 4.362, 16.177], [4.1, 0.107, 16.482], [6.433, 2.254, 15.076], [4.831, 7.862, 13.919], [7.318, 8.229, 17.61], [7.643, 1.688, 20.481], [3.189, 6.965, 13.54], [4.221, 3.266, 18.633], [9.342, 3.892, 13.651], [9.857, 5.586, 13.592], [0.882, 1.928, 14.776], [10.403, 7.377, 14.517], [5.933, 0.009, 16.509], [10.586, 6.41, 16.363], [6.748, 2.46, 18.079], [8.68, 9.108, 15.247], [1.532, 3.058, 17.131], [6.13, 4.837, 17.445]]}, "run_times": ["melt and quench of 2 cells with the learned potential PET-MAD, 64 runs (172 atoms): 2,129 to 6,232 s each on 4 vCPUs (AMD EPYC, Intel Xeon).", "r²SCAN relaxation, 128 runs (172 atoms): 163 to 1,168 s each on 16 vCPUs (AMD EPYC, Intel Xeon).", "HSE06 single point, 4 runs (172 atoms): 788 to 1,011 s each on 16 vCPUs (AMD EPYC)."]}